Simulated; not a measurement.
{"formula": "Sr5CaAg2", "space_group": "Immm", "property": "relaxed structure and formation energy", "method": {"name": "r²SCAN", "program": "dft", "known_error": "On alloys and other crystals with few anions or none in our tests, it missed measured formation enthalpies by 0.05 eV per atom and volumes by 1.5% on average. Its competing phases and elements may have used any of our builds. Put on one zero, their energies agreed within 0.13 meV per atom in nine of ten, but about one magnetic run in fifty ended in another state."}, "notes": ["A learned potential took the relaxation's first steps, and DFT finished it. No distortion of lower symmetry was looked for, except any that an order of spins or orbitals brings, so the crystal may be unstable against one.", "The hull is built from a list of measured and predicted phases of these elements, in the same method. Most of those were relaxed by a learned potential and then loosely by DFT, which in a few left the potential's cell as it was.", "In our tests the cohesive energies of 22 transition metals missed by 0.4 eV per atom on average, and a compound carries its elements' errors in proportion.", "The states at the Fermi level are averaged over about 0.1 eV.", "A label such as Sr1 counts that element's sites, in the structure's order.", "The formation energy is relative to fcc Sr (ferromagnetic in r²SCAN, unlike the real metal; the moments lower that metal by about 8 meV per Sr atom), fcc Ca and fcc Ag.", "Our list of phases has no other structure of this formula, so none was compared."], "values": {"formation_energy_eV_per_atom": -0.096, "energy_above_hull_meV_per_atom": 60, "cohesive_energy_eV_per_atom": 2.2, "band_gap_eV": 0.0, "states_at_fermi_level_per_eV_per_atom": 0.76, "unenhanced_sommerfeld_coefficient_mJ_per_K2_per_mol_of_atoms": 1.78, "density_g_per_cm3": 3.33, "volume_Å3_per_atom": 43.24, "magnetic_order": "none", "dimensions_of_bonding": 3, "is_polar": false, "nearest_neighbours_Å": {"Sr–Ag": 3.23, "Sr–Ca": 4.15}, "neighbours": {"Sr1": "2 Ag at 3.43 Å (180° apart), 8 Sr at 4.21 Å and 2 Ca at 4.24 Å", "Sr2": "3 Ag (2 at 3.23 and 1 at 3.38 Å), 5 Sr (2 at 4.06, 1 at 4.12 and 2 at 4.21 Å) and 2 Ca at 4.15 Å", "Ca": "10 Sr (8 at 4.15 and 2 at 4.24 Å)", "Ag": "7 Sr (4 at 3.23, 2 at 3.38 and 1 at 3.43 Å)"}, "energy_above_that_mixture_meV_per_atom": 60}, "structure": {"cell": {"a": 4.596, "b": 8.48, "c": 17.752}, "sites": [["Sr", "2a", 0, 0, 0], ["Sr", "8l", 0, 0.2431, 0.3441], ["Ca", "2d", 0.5, 0, 0.5], ["Ag", "4i", 0, 0, 0.1932]], "relaxed_in": "r²SCAN", "before_relaxation": {"source": "a calculated one from the Alexandria database", "space_group": "Immm", "cell": {"a": 4.537, "b": 8.589, "c": 17.692}, "sites": [["Sr", "2a", 0, 0, 0], ["Sr", "8l", 0, 0.2418, 0.3467], ["Ca", "2d", 0.5, 0, 0.5], ["Ag", "4i", 0, 0, 0.1955]]}}, "notes_on_the_results": {"notes": ["Weak moments appear on a coarse mesh of k-points, but the finest leaves only a net 0.11 μB in its cell of 8 atoms, which counts as a trace."]}, "run_times": {"relaxation_and_ground_state": ["The learned potential PET-MAD, first guess at the structure, which DFT may not use (8 atoms): 12 s on 4 vCPUs (AMD EPYC).", "r²SCAN single point, 4 runs (8 atoms): from 11 s (120 k-points, light settings) to 31 s (120 k-points, spin-polarised, light settings) on 4 vCPUs (AMD EPYC), summing to 91 s.", "r²SCAN relaxation, 3 runs (8 atoms, spin-polarised): from 34 s (135 k-points, 4 steps) to 2.0 min (288 k-points, 5 steps) on 16 vCPUs (AMD EPYC), summing to 3.4 min.", "r²SCAN single point with band energies (8 atoms, 135 k-points, bands at 136 k-points): 6 s on 16 vCPUs (AMD EPYC).", "Together these used 63 vCPU-minutes."]}}